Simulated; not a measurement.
{"formula": "ScGeSe3", "space_group": "Cmc2_1", "property": "Seebeck coefficient against doping and temperature", "of": {"carriers": "electrons"}, "method": {"name": "Boltzmann equation at a constant relaxation time, on HSE06's bands with spin–orbit coupling, as our own script fitted them to its levels and r²SCAN's", "program": "The DFT code and BoltzTraP2 26.3.1", "known_error": "In our tests on five undoped semimetals at 300 K, it had the wrong sign in two, and missed the measured coefficients by 8 to 79 μV/K, while it gave another, Fe₂VAl, a false gap of about 1 eV. In later tests with the DFT code on ScAs and WSi₂, whose bands overlap by over 1 eV, it had the right signs, and missed their small coefficients by up to 7 μV/K. Our only test on a doped crystal whose bands overlap by over 0.1 eV in r²SCAN was Cu₃SbSe₄, which is really a semiconductor, and there it missed measured coefficients by up to 370 μV/K. Our checks add no k-points between the lines that a note describes, so a value can occasionally be off by several times what they show, above all where many bands cross near an edge, as in a supercell."}, "notes": ["Each mass is that of one parabolic band with as many electrons and the same conductivity or Seebeck coefficient. Those are of the electrons alone, and count the undoped crystal's own among them.", "While one sign of carrier conducts, the coefficient depends on how the relaxation time changes with energy, and not on its length. The second set of values has scattering in proportion to the density of states, which in doped crystals missed measurements by more, nearly always falling short, and sometimes had the wrong sign. Among undoped semimetals it had the measured sign in CoSi, NbP, NbAs, TaAs and ScAs, but on r²SCAN's bands not in Fe₂VAl.", "Doping only moves the Fermi level in the static crystal's bands, which is crude at 10²¹ per cm³. Phonon drag and polarons are left out, and whether the crystal can be so doped or so heated isn't calculated."], "caution": "Some of these results are doubtful; see the notes after them.", "values": {"net_doping_per_cm3": [1e+18, 1e+19, 1e+20, 1e+21], "seebeck_coefficient_microvolt_per_K": {"300 K": [3, 3, 3, 1], "600 K": [4, 4, 4, 2], "900 K": [3, 3, 3, 3]}, "seebeck_coefficient_with_scattering_by_density_of_states_microvolt_per_K": {"300 K": [0, 0, 1, -1], "600 K": [-4, -4, -3, 1], "900 K": [-8, -8, -7, 3]}, "seebeck_coefficient_by_axis_microvolt_per_K": {"a": {"300 K": [4, 4, 4, 1], "600 K": [6, 6, 6, 2], "900 K": [6, 6, 6, 4]}, "b": {"300 K": [10, 10, 9, 1], "600 K": [18, 18, 16, 2], "900 K": [27, 27, 25, 5]}, "c": {"300 K": [2, 2, 2, 0], "600 K": [2, 2, 2, 1], "900 K": [1, 1, 1, 3]}}, "conductivity_over_relaxation_time_1e18_per_ohm_m_s": {"300 K": [130, 130, 130, 120], "600 K": [130, 130, 130, 120], "900 K": [130, 130, 130, 120]}, "conductivity_over_relaxation_time_by_axis_1e18_per_ohm_m_s": {"a": {"300 K": [140, 140, 140, 130], "600 K": [140, 140, 140, 140], "900 K": [140, 140, 140, 140]}, "b": {"300 K": [7.3, 7.3, 7.2, 6.6], "600 K": [7.5, 7.5, 7.4, 6.8], "900 K": [7.8, 7.8, 7.7, 7.1]}, "c": {"300 K": [230, 230, 230, 230], "600 K": [230, 230, 230, 230], "900 K": [230, 230, 230, 230]}}, "undoped_seebeck_coefficient_microvolt_per_K": {"300 K": 3, "600 K": 4, "900 K": 3}, "undoped_seebeck_coefficient_with_scattering_by_density_of_states_microvolt_per_K": {"300 K": 0, "600 K": -4, "900 K": -8}, "undoped_seebeck_coefficient_by_axis_microvolt_per_K": {"a": {"300 K": 4, "600 K": 6, "900 K": 6}, "b": {"300 K": 10, "600 K": 18, "900 K": 27}, "c": {"300 K": 2, "600 K": 2, "900 K": 1}}, "undoped_conductivity_over_relaxation_time_1e18_per_ohm_m_s": {"300 K": 130, "600 K": 130, "900 K": 130}, "undoped_conductivity_over_relaxation_time_by_axis_1e18_per_ohm_m_s": {"a": {"300 K": 140, "600 K": 140, "900 K": 140}, "b": {"300 K": 7.3, "600 K": 7.5, "900 K": 7.8}, "c": {"300 K": 230, "600 K": 230, "900 K": 230}}, "undoped_carriers_of_each_sign_per_cm3": {"300 K": 1.9e+21, "600 K": 1.9e+21, "900 K": 2e+21}, "fermi_level_above_the_conduction_band_bottom_eV": {"300 K": [1.05, 1.05, 1.06, 1.19], "600 K": [1.05, 1.05, 1.07, 1.19], "900 K": [1.06, 1.06, 1.07, 1.19]}, "conductivity_mass_in_electron_masses": {"300 K": [0.8, 0.8, 0.81, 0.87], "600 K": [0.8, 0.8, 0.81, 0.88], "900 K": [0.81, 0.81, 0.82, 0.9]}, "seebeck_mass_in_electron_masses": {"300 K": [0.24, 0.24, 0.26, 0.42], "600 K": [0.29, 0.29, 0.29, 0.38], "900 K": [0.3, 0.3, 0.3, 0.32]}, "overlap_of_these_bands_eV": 1.73}, "structure": {"cell": {"a": 3.769, "b": 18.929, "c": 6.71}, "sites": [["Sc", "4a", 0, 0.1675, 0], ["Ge", "4a", 0, 0.3552, -0.0037], ["Se", "4a", 0, 0.0808, 0.328], ["Se", "4a", 0, 0.252, 0.6777], ["Se", "4a", 0, 0.4113, 0.3296]], "relaxed_in": "r²SCAN+rVV10", "starting_structure": "a calculated one from the Alexandria database"}, "ground_state": {"method": "r²SCAN+rVV10", "program": "dft", "energy_above_hull_meV_per_atom": 99, "magnetic_order": "none"}, "notes_on_the_results": {"notes": ["The bands are r²SCAN's, corrected by a fit to HSE06's own levels at 42 k-points. Near the edges the fit misses a point that is left out of it by about 3 meV, on average.", "The bands have an overlap of 1.73 eV, against an overlap of 1.48 eV in r²SCAN with spin–orbit coupling. A narrow gap or an overlap can change much with the method, and these results with it.", "Within 0.3 eV of their bottom, the conduction bands have minima at the zone-boundary point k = (0.5, 0.5, 0.5) (2 valleys). Here k is in the reciprocal axes of the conventional cell. Valleys with a barrier of under 15 meV between them count as one. Where two bands cross, the interpolation can make the crossing look like a valley.", "The sums count the calculated bands' states within 1.2 eV of the band edges, with BoltzTraP2's limit on the Fermi function's argument (fd._FD_XMAX) set to 60. For the second set, our script finds the mean squared velocity at each energy in bins of 0.005 meV, on up to eight randomly shifted k-meshes.", "BoltzTraP2 interpolated the bands from 1,468 k-points that symmetry leaves distinct, and misses further points in and around the overlap by about 2 meV. The crystal's lattice planes lie up to 9.5 Å apart, so each k-point near a band edge was put on a line of 16 across the zone, at right angles to those planes. As a check, the sums were repeated with lines of half as many, and with a Fourier series that is smoother from one line to the next, and on a coarser mesh of the interpolated bands, each time with other random shifts. That changes the given tables of Seebeck coefficients and conductivities by 3% or less, with a coefficient's size taken as at least 86 μV/K and at most 500.", "If the real crystal has a gap, even HSE06 may leave it too narrow or closed, since the structure was relaxed without one, which can move the bonds that set it.", "The undoped crystal's own electrons and holes change the coefficient by 10 μV/K or more up to 10²¹ per cm³ at 300 K, up to 10²¹ at 600 K and up to 10²¹ at 900 K, and the second set's often at heavier doping and lower temperature too. Those values, of which some even have their sign reversed, hang on the overlap, and on giving electrons and holes the same relaxation time.", "The undoped values hang on the overlap, and the coefficient above all on the assumption that electrons and holes have the same relaxation time. At 600 and 900 K the two sets disagree even in its sign, so the bands alone don't settle it.", "The values without an axis are for grains of all orientations side by side. It can conduct under 5% as well along b as it does at best, so the coefficient there is of little use, and a few carriers of the other sign can set it.", "No doping that was calculated gives the coefficient the carriers' own sign, so they have no power factor."]}, "run_times": {"this_property": ["r²SCAN single point, 2 runs (10 atoms): 9 s (36 k-points) and 36 s (360 k-points) on 4 vCPUs (AMD EPYC).", "r²SCAN single point with band energies (10 atoms, 240 k-points, bands at 182 k-points): 22 s on 16 vCPUs (AMD EPYC).", "r²SCAN+SOC single point with band energies, 13 runs (10 atoms, 240 k-points): from 42 s (bands at 12 k-points) to 83 s (bands at 82 k-points) on 16 vCPUs (AMD EPYC), summing to 13 min.", "Gaussian-process model of a hybrid's correction to the bands, 3 runs: 1 to 2 s each on 4 vCPUs (AMD EPYC), summing to 5 s.", "HSE06+SOC single point with band energies, 4 runs (10 atoms, 36 k-points, light settings): from 98 s (bands at 6 k-points) to 2.2 min (bands at 9 k-points) on 32 vCPUs (AMD EPYC), summing to 7.6 min.", "r²SCAN+SOC single point with band energies, 7 runs (10 atoms, 240 k-points, bands at 100 k-points): 81 s to 2.1 min each on 16 vCPUs (Intel Xeon), summing to 12 min.", "BoltzTraP2, band interpolation and Boltzmann transport, 4 runs (10 atoms, 26 bands): from 62 s to 2.4 min (both of those: 1,468 irreducible k-points) on 4 vCPUs (Intel Xeon), summing to 6.6 min.", "BoltzTraP2, band interpolation and search for valleys (10 atoms, 26 bands, 774 irreducible k-points): 26 s on 4 vCPUs (Intel Xeon).", "Together these used 11 vCPU-hours."]}}